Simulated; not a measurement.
{"formula": "Ca3IrO6", "space_group": "P2_1/c", "property": "vacancy", "of": {"defect": "O vacancy", "site": ["O", "4e", 0.4003, 0.2235, 0.0694], "charge": 0}, "method": {"name": "r²SCAN supercell, relaxed in a fixed cell", "program": "dft", "known_error": "In 25 pure metals the vacancy's energy was 0.3 eV from the measured one on average and up to 1.1 eV off, and O's in twelve oxides 0.8 eV and up to 1.9; no alloy or metallic compound was checked, and of magnetic compounds only two oxides, whose O vacancies were 0.3 and 0.9 eV too high."}, "notes": ["It is in an antiferromagnetic supercell of 80 atoms that repeats every 11.0 Å.", "In the compound the chemical potential of O is at most its element's, and wherever it is lower, the vacancy costs less by as much.", "This functional tends to spread electrons that may really be localised, with a distortion and a deep level, and no starting structure was made to localise a single one.", "Only the neutral defect was calculated, though in a crystal with a gap a charged one may cost less.", "An element's sites are numbered in the order in which the structure lists them.", "The values leave out spin–orbit coupling.", "The remaining notes are on the crystal's structure and ground state.", "The magnetic orders were compared without spin–orbit coupling, which is strong on Ir, and can change which is lowest.", "r²SCAN can choose the wrong magnetic order, or give one to a crystal that really has none."], "caution": "The crystal's structure or ground state is in some doubt; see the notes after the results.", "structure": {"cell": {"a": 5.518, "b": 5.807, "c": 9.688, "beta": 124.67}, "sites": [["Ca", "2a", 0, 0, 0], ["Ca", "4e", 0.2636, 0.0617, 0.7456], ["Ir", "2d", 0.5, 0, 0.5], ["O", "4e", 0.1586, 0.0515, 0.2738], ["O", "4e", 0.2679, 0.6779, 0.0519], ["O", "4e", 0.4003, 0.2235, 0.0694]], "relaxed_in": "r²SCAN", "starting_structure": "a calculated one from the Open Quantum Materials Database"}, "values": {"formation_energy_with_its_atom_put_in_its_element_eV": 3.34, "the_same_with_no_atom_moved_eV": 4.04, "element_as": "O₂ molecules", "change_of_net_moment_muB": null}, "ground_state": {"method": "r²SCAN", "program": "dft", "energy_above_hull_meV_per_atom": 0, "magnetic_order": "antiferromagnetic"}, "notes_on_the_results": {"notes": ["Of the sites that DFT relaxed, the cheapest is O3.", "Relaxing moves the nearest atoms: 1 Ir by 0.17 Å outwards; 1 Ca by 0.05 Å outwards. The distances that shorten by 0.4 Å or more, to under 3.6 Å, are 1 Ca–O from 2.93 to 2.48 Å and 1 Ca–O from 3.95 to 3.52 Å.", "It has a net moment of 0.99 μB. This cell's electrons don't divide between the spins in whole numbers, as a lone defect's would, so its moment is unsure. The crystal's gap in r²SCAN is 0.66 eV, and the vacancy leaves 1.0 electrons in it, about 0.4 eV above the valence band, and 1.0 electrons in the conduction band or near it. Electrons or holes crowd the band of so small a cell, and an estimate of that, 0.04 eV, has been taken off the energy. Even so, the vacancy's energy can lie 0.5 eV from a lone one's.", "A learned potential (PET-OMat) gave DFT its first guesses, and found no other low minimum by pushing the atoms around this vacancy. Also relaxed: O3 from the undistorted crystal, 0.02 eV higher (its largest move is Ca's 0.28 Å and its highest filled level lies about 0.7 eV above the valence band); O2 from its first guess, 0.03 eV higher (its largest move is O's 1.33 Å, its shortest new contact is Ca–O at 2.44 Å and its highest filled level lies about 0.7 eV above the valence band); another O2 from its first guess, 0.03 eV higher (its largest move is O's 1.48 Å, its shortest new contact is Ca–O at 2.41 Å and its highest filled level lies about 0.7 eV above the valence band); another O3, 0.04 eV higher; another O2 from the undistorted crystal, 0.07 eV higher; O2 from the undistorted crystal, 0.08 eV higher; O1 from the undistorted crystal, 0.09 eV higher; another O1 from the undistorted crystal, 0.09 eV higher; another O1 from its first guess, 0.13 eV higher; O1 from its first guess, 0.16 eV higher; O2 from a pushed guess, 0.20 eV higher; another O2 from a pushed guess, 0.23 eV higher.", "The remaining notes are on the crystal's structure and ground state.", "Without a U, the gap in r²SCAN of a compound with moments on an open d shell can be several times too narrow."]}, "run_times": {"this_property": ["The learned potential PET-OMat, relaxations of a supercell with a vacancy (79 atoms, 6 defect positions): 3.1 min on 16 vCPUs (AMD EPYC).", "r²SCAN relaxation in a fixed cell, 16 runs (12 k-points, spin-polarised): from 56 s (80 atoms, 5 steps) to 6.7 min (79 atoms, 7 steps) on 16 vCPUs, summing to 50 min.", "r²SCAN single point, 37 runs (spin-polarised): from 7 s (40 atoms, 24 k-points) to 7.0 min (79 atoms, 48 k-points) on 16 vCPUs, summing to 91 min.", "Together these used 38 vCPU-hours.", "Its runs, timed or not, include those on the perfect crystal, but not any shared ones behind its element's energy."]}}